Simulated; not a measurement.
{"formula": "DyMn12", "space_group": "I-4m2", "property": "Bader charges", "method": {"name": "r²SCAN, with Bader's analysis of the density", "program": "our DFT code", "known_error": "In our tests on ten compounds of lanthanides with 4f in the core, our DFT code's charge on the lanthanide was 0.03 to 0.08 e higher than VASP's, and no other element's differed by more."}, "notes": ["Sites are numbered by element in the order of the structure's list, and are given only where an element's atoms differ by 0.05 e or more.", "A Bader charge is not an oxidation state: in a salt it's usually smaller, and in an alloy it also counts how the atoms share the space.", "Our own script averages the atoms' charges, and gives any maximum of the density on a bond between two like atoms of a non-metal or metalloid to those atoms.", "Electrons between the atoms, as in an electride, count as an atom's unless the density has a maximum there.", "The remaining notes are on the crystal's structure and ground state.", "Dy is calculated as trivalent, with its 4f electrons held in the core, so their moment and levels are left out. Its PAW file is pslibrary's, regenerated with an added f projector that was set by agreement with VASP.", "r²SCAN can give a metal moments that are too large, or that the real one lacks, and can choose the wrong order.", "r²SCAN's large moments on Mn made several metals' volumes over 5% too large in our tests."], "caution": "The crystal's structure or ground state is in some doubt; see the notes after the results.", "values": {"mean_charges_e": {"Dy": 1.53, "Mn": -0.13}, "charges_of_unlike_sites_e": {"Mn1": -0.24, "Mn2": -0.19, "Mn3": 0.05}, "mean_basin_volumes_Å3": {"Dy": 17.3, "Mn": 15.8}}, "structure": {"cell": {"a": 9.056, "c": 5.036}, "sites": [["Dy", "2a", 0, 0, 0], ["Mn", "8h", 0.2462, 0.7462, 0.25], ["Mn", "8i", 0.2243, 0, 0.5276], ["Mn", "8i", 0.3518, 0, 0.0363]], "relaxed_in": "r²SCAN", "starting_structure": "a measured one from the Crystallography Open Database"}, "ground_state": {"method": "r²SCAN", "program": "our DFT code", "energy_above_hull_meV_per_atom": 12, "magnetic_order_without_4f_moments": "antiferromagnetic", "kind_of_order_is_decided_in_this_method": false}, "notes_on_the_results": {"notes": ["The remaining notes are on the crystal's structure and ground state.", "Its volume ends 18% larger than in the measured structure from which it began, which is beyond the usual error.", "The crystal's relaxation began in space group I4/mmm with 13 atoms in the primitive cell, and didn't keep that symmetry.", "The magnetic order is undecided, since the runs disagree on how the lowest states rank.", "Against the structure on which the magnetic orders were first compared, the lowest one's relaxation strains the crystal by up to 1.8% and shifts atoms by up to 0.19 Å."]}, "run_times": {"this_property": ["Our DFT code, r²SCAN single point with Bader charges (26 atoms, 250 k-points, spin-polarised): 1.8 min on 16 vCPUs (AMD EPYC)."]}}